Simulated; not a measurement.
{"property": "capture of carriers at a defect's level", "host": "rock-salt MgO", "formula": "MgO", "space_group": "Fm-3m", "defect": "Ag on a site of Mg", "symbol": "Ag_Mg", "level": "(0/-1)", "series": ["Capture at the levels of Ag_Mg in rock-salt MgO", "Capture at the (0/-1) level of Ag_Mg in rock-salt MgO, alone and with a neighbouring defect", "Capture at the (0/-1) level of defects on a site of Mg in rock-salt MgO", "Capture at the (0/-1) level of Ag on a cation's site, in several hosts"], "method": "Every value is calculated by DFT, and not measured, in our plane-wave PAW DFT code. Each is under its method's name: the screened hybrid HSE06; DD-r²SCAN, which is r²SCAN with a share of 1/ε∞ = 0.333 of unscreened exact exchange; the middle-range hybrid HISS; or plain r²SCAN, whose gap is too narrow. The cell has 160 sites, on r²SCAN's lattice, with one mean-value k-point and smooth cutoffs centred on 510 eV (HSE06 and HISS) and 540 eV (DD-r²SCAN and r²SCAN). Each charge's start came from a search of many sites, shapes and spins in r²SCAN and HSE06. HSE06 relaxed those starts. To find two states that a downhill path joins, one charge's structure is then given the other charge and relaxed. Each method relaxed both states at those spins, and followed each along the line through the minima, with closed shells kept unpolarised. Lower electronic states were searched for at both minima's structures, and not at the other points. The points take a looser SCF tolerance than the default, which moved a test's energy by under 0.2 meV. Where the carrier leaves its orbital on the defect, the difference of the two curves is extended as a straight line. Levels have Kumagai and Oba's correction (Phys. Rev. B 89, 195205), and count from that method's own band edges. The ions beyond the cell are added, as a second vibration that a point charge displaces, to the relaxation energies, Huang–Rhys factors, light, barriers and cross-sections. Cross-sections follow Alkauskas, Yan and Van de Walle (Phys. Rev. B 90, 075202), on each method's anharmonic curves. All take HSE06's electron–phonon coupling with the bands within 26 meV of the edge, uncorrected for the cell's charge, and a point charge's Sommerfeld factor at HSE06's harmonic mean mass. That analysis is by our own code. There is no spin–orbit coupling, dispersion term, vibrational entropy or narrowing of the gap by vibrations.", "lab_check": {"result": "This kind missed most of the marks that were set before it was compared with measurements. Only its levels passed. The figures are HSE06's, mostly for Si, Ge and GaN, and no gate oxide or silicon nitride was checked.", "levels": "Passed in HSE06 and DD-r²SCAN, and missed in the other two. 55 of 57 were found, and missed by 0.13 eV on average (10% of the gap), and by up to 0.67. DD-r²SCAN's missed by 0.13, HISS's by 0.18 and r²SCAN's by 0.28. Differences within a host missed by 0.14 eV, which is 90% of their mean size, though those over 0.2 eV had the right sign in 93% of pairs. The only three in oxides (Ga₂O₃ and ZnO) were all about 0.4 eV too shallow (34 to 71% of their depth). HSE06's gaps of GaN and AlN are 8% too narrow, and the other hybrids' 5 to 16% too wide. Oxides' gaps may be further off.", "relaxation_energies": "Missed. 20 were too large by 0.17 eV on average (53% of the measured mean), as an offset and not a factor, and the other hybrids' were larger still. In GaN about 0.07 eV of that comes from how the measured ones are defined. Changes within a host were good to 28%, and those over 0.1 eV had the right sign in 96% of pairs. Ten phonon energies were 37% too low, largely as they leave out the ions beyond the cell.", "light": "Missed. All 16 energies were too low, by 0.45 eV on average (17%; DD-r²SCAN's missed by 12% and HISS's by 11%) and by up to 1.3 in ZnO, though changes over 0.2 eV within a host all had the right sign. Ten widths in GaN were within 11% on average, but their order was unreliable.", "cross_sections": "Missed badly. 30 of 44 got a value. The 16 that release under three times their relaxation energy were off by a median factor of 10, and by up to 10⁵. The other 14 were off by a median factor of about 6,000, and by up to 10¹⁰ or more, nearly all too low, as were all 7 at attractive centres.", "barriers": "Missed. The cross-sections' own had a value for only 11, which missed by 0.02 eV on average, or as much as their size. Of the 16 classical barriers on the curves, 8 were under 0.1 eV, and the rest were 0.12 to 2.3 eV. So a high barrier or a small cross-section here doesn't show that the real capture is slow."}, "known_error": "A random sample, of 69 levels of 25 defects, was repeated in HSE06 in a cell about twice as large, at one k-point. In gaps over 2 eV the levels moved by 0.3% of the gap on average, the relaxation energies by 1.5% of their mean and the barriers by 5% of theirs. In narrower gaps those were 1.3%, 7% and 27%, the last mostly in a few cases. Cross-sections typically moved under twofold, but at worst by over 10⁵ (in Ge). By the later, fuller set of those repeats, about one in nine distances between the minima, and one in seven Huang–Rhys factors, moved by 10% or more. Searching 26 crossings in all coordinates changed their barriers by about 20% of their mean, and lowered 5 by over 0.1 eV. In a small cell, VASP's HSE06 repeated 172 sums of the two relaxation energies to 0.3% of their mean in the wider gaps, and to 0.5% in the narrower. In one more it ended in another electronic state, and was 55% higher. A barrier that rests on an extended curve is rough. Searching 47 defects again, with three times the random moves, found a state that was over 0.1 eV lower at 5 of their 154 stable charges (3%), all in oxides.", "definitions": "Q is the mass-weighted distance along the straight line from the higher charge's minimum (x = 0) to the lower's (x = 1). A charge's relaxation energy is its energy at the other's structure above its own minimum. Its phonon energy is from the cell's curvature along Q about that minimum, and its Huang–Rhys factor counts the phonons in its relaxation. A barrier on the curves is the least classical energy at which the two states meet, with the carrier at its band's edge. Tunnelling or a crossing off the line can make a real activation energy far lower, and a repulsive centre's field adds to it. Marcus's is (released − λ)²/4λ, for the mean relaxation energy λ, where the two are within twofold. A capture is inverted if it releases more than the final charge's relaxation energy. Light's energies are vertical ones, between the level and that band's edge. They're given where they lie in the gap and both charges keep the carrier on the defect, and don't show that it glows. A width is at half height, for a Gaussian. It takes one vibration along the line for all those in the cell, and so is narrower than they would give wherever soft and stiff ones both take part. A cross-section is for direct capture by many phonons alone, into one final structure, and is the coefficient over √(3kT/m), with the density-of-states mass. It leaves out capture through excited or hydrogen-like states, other vibrations, Auger capture and light, so a real one can be far larger. The carrier is taken to be in its band, though many oxides trap holes by themselves. A host's atom between the sites, with an empty site beside it, has sometimes just swung aside by about 1 Å, with its bonds whole. A small v is a vacancy.", "band_gap_eV": {"HSE06": 6.54, "DD-r²SCAN": 8.62, "HISS": 7.81, "r²SCAN": 5.69}, "level_above_valence_band_eV": {"HSE06": 2.64, "DD-r²SCAN": 3.64, "HISS": 3.19, "r²SCAN": 2.08}, "distance_between_the_minima_u½Å": {"HSE06": 1.42, "DD-r²SCAN": 1.48, "HISS": 1.49, "r²SCAN": 1.33}, "longest_move_of_an_atom_Å": {"HSE06": 0.13, "DD-r²SCAN": 0.14, "HISS": 0.14, "r²SCAN": 0.12}, "part_of_each_relaxation_energy_from_ions_beyond_the_cell_eV": 0.42, "states": [{"charge": 0, "net_spin_μB": 1, "structure_in_HSE06": "One Ag lies on a 6-fold site of Mg, with 6 O at 2.17 to 2.31 Å.", "relaxation_energy_eV": {"HSE06": 1.22, "DD-r²SCAN": 1.33, "HISS": 1.36, "r²SCAN": 1.09}, "phonon_energy_meV": {"HSE06": 59, "DD-r²SCAN": 61, "HISS": 61, "r²SCAN": 59}, "Huang_Rhys_factor": {"HSE06": 18.0, "DD-r²SCAN": 20.0, "HISS": 20.0, "r²SCAN": 16.0}}, {"charge": -1, "net_spin_μB": 0, "structure_in_HSE06": "One Ag lies on a 6-fold site of Mg, with 6 O at 2.30 Å and 6 Mg at 2.96 Å. Only an atom's twelve nearest neighbours are counted, and others may be as near as the last.", "relaxation_energy_eV": {"HSE06": 1.34, "DD-r²SCAN": 1.45, "HISS": 1.47, "r²SCAN": 1.23}, "phonon_energy_meV": {"HSE06": 61, "DD-r²SCAN": 62, "HISS": 62, "r²SCAN": 61}, "Huang_Rhys_factor": {"HSE06": 20.0, "DD-r²SCAN": 21.0, "HISS": 22.0, "r²SCAN": 18.0}}], "electron_capture": {"reaction": "Ag_Mg(0) + e⁻ → Ag_Mg(-1)", "centre": "neutral", "energy_released_eV": {"HSE06": 3.9, "DD-r²SCAN": 4.98, "HISS": 4.62, "r²SCAN": 3.61}, "Marcus's_barrier_eV": {"HSE06": 1.34, "DD-r²SCAN": 2.31, "HISS": 1.82, "r²SCAN": 1.29}, "emitted_light_eV": {"HSE06": 2.56, "DD-r²SCAN": 3.53, "HISS": 3.15, "r²SCAN": 2.38}, "its_width_at_0_K_eV": {"HSE06": 0.73, "DD-r²SCAN": 0.77, "HISS": 0.77, "r²SCAN": 0.71}, "absorbed_light_that_frees_the_carrier_eV": {"HSE06": 5.12, "DD-r²SCAN": 6.31, "HISS": 5.98, "r²SCAN": 4.7}, "doubts_on_the_cross_section": "The coupling along the line is very weak, as it is where symmetry forbids it, so other vibrations, or a band just past the edge, may carry the capture. The coupling is that of one of several orbitals of nearly the same energy, so the carrier's own may differ.", "direct_multiphonon_cross_section_at_300_K_cm²": {"HSE06": "under 1e-24", "DD-r²SCAN": "under 1e-24", "HISS": "under 1e-24", "r²SCAN": "under 1e-24"}, "in_HSE06": {"coupling_eV_per_u½Å": 0.0038, "coupling_taken_at": "Ag_Mg(-1)", "Sommerfeld_factor_at_300_K": 1.0}}, "hole_capture": {"reaction": "Ag_Mg(-1) + h⁺ → Ag_Mg(0)", "centre": "attractive", "energy_released_eV": {"HSE06": 2.64, "DD-r²SCAN": 3.64, "HISS": 3.19, "r²SCAN": 2.08}, "barrier_rests_on_an_extended_curve_in": "HSE06, DD-r²SCAN, HISS and r²SCAN", "Marcus's_barrier_eV": {"HSE06": 0.37, "DD-r²SCAN": 0.91, "HISS": 0.56, "r²SCAN": 0.18}, "emitted_light_eV": {"HSE06": 1.42, "DD-r²SCAN": 2.31, "HISS": 1.83, "r²SCAN": 0.99}, "its_width_at_0_K_eV": {"HSE06": 0.66, "DD-r²SCAN": 0.67, "HISS": 0.7, "r²SCAN": 0.59}, "absorbed_light_that_frees_the_carrier_eV": {"HSE06": 3.98, "DD-r²SCAN": 5.1, "HISS": 4.66, "r²SCAN": 3.31}, "doubts_on_the_cross_section": "The coupling along the line is very weak, as it is where symmetry forbids it, so other vibrations, or a band just past the edge, may carry the capture. With the coupling at Ag_Mg(-1) instead, HSE06 gives 2e-24 cm². An attractive centre often captures much faster through its hydrogen-like states.", "direct_multiphonon_cross_section_at_300_K_cm²": {"HSE06": 1.6e-21, "DD-r²SCAN": "under 1e-24", "HISS": 4.2e-23, "r²SCAN": 3.2e-20}, "in_HSE06": {"coupling_eV_per_u½Å": 0.0003, "coupling_taken_at": "Ag_Mg(0)", "Sommerfeld_factor_at_300_K": 15.0, "coefficient_at_300_K_cm³_per_s": 1.3e-14, "cross_section_cm²": {"150 K": 1.7e-21, "450 K": 3e-21}, "its_activation_energy_near_300_K_eV": 0.02}}, "agreement_between_methods": {"the_level_lies": {"in the gap's lower half": "HSE06, DD-r²SCAN, HISS and r²SCAN"}, "the_lower_barrier_on_the_curves_is": {"the hole's": "HSE06, DD-r²SCAN, HISS and r²SCAN"}, "the_electron's_capture_is": {"inverted": "HSE06, DD-r²SCAN, HISS and r²SCAN"}, "the_hole's_capture_is": {"inverted": "HSE06, DD-r²SCAN, HISS and r²SCAN"}, "range_of_λ_among_the_hybrids_as_percent_of_its_mean": 10}, "atoms_in_HSE06": {"orbital_that_takes_the_carrier": "By Löwdin's projections at x = 0.5 and one k-point, which can make like atoms differ, it has 46% on Ag1 (mostly d), 12% on O1 (mostly p), 12% on O2 (mostly p), 12% on O4 (mostly p) and 12% on O3 (mostly p), and 0% on the half of the atoms that is furthest from the defect.", "bonds_and_near_distances_that_change_most_Å_from_0_to_-1": ["O2–Ag1 2.172 → 2.302", "O1–Ag1 2.172 → 2.302", "O3–Ag1 2.174 → 2.303", "O4–Ag1 2.174 → 2.303", "Mg1–O2 2.057 → 1.953", "Mg2–O1 2.057 → 1.953"], "columns": "atom | place at x = 0, in Å from the defect's middle | move to x = 1, in Å | moments at x = 0 and 1, in μB | Bader charges likewise", "nearest_atoms": ["Ag1 | 0.00 0.00 0.00 | 0.00 0.00 0.00 | 0.49 0.00 | 0.91 0.49", "O1 | 0.00 0.00 -2.17 | 0.00 0.00 -0.13 | 0.12 0.00 | -1.57 -1.67", "O2 | 0.00 0.00 2.17 | 0.00 0.00 0.13 | 0.12 0.00 | -1.57 -1.67", "O3 | 2.17 0.00 0.00 | 0.13 0.00 0.00 | 0.12 0.00 | -1.58 -1.67", "O4 | -2.17 0.00 0.00 | -0.13 0.00 0.00 | 0.12 0.00 | -1.58 -1.67", "O5 | 0.00 -2.31 0.00 | 0.00 0.01 0.00 | -0.01 0.00 | -1.67 -1.67", "O6 | 0.00 2.31 0.00 | 0.00 -0.01 0.00 | -0.01 0.00 | -1.67 -1.67", "Mg1 | 0.00 0.00 4.23 | 0.00 0.00 0.03 | 0.01 0.00 | 1.74 1.73", "Mg2 | 0.00 0.00 -4.23 | 0.00 0.00 -0.03 | 0.01 0.00 | 1.74 1.74"]}, "curves_in_HSE06": {"columns": "x | Q in u½Å | the cell's energy in eV above its own minimum, of Ag_Mg(0) | of Ag_Mg(-1). Brackets mark a point that the curve leaves out, as one charge's electrons are changing their state there or before it, and a dash one that wasn't obtained.", "points": ["-1.65 | -2.35 | 2.618 | 6.751", "-1.24 | -1.75 | 1.414 | 4.743", "-0.83 | -1.17 | 0.612 | 3.121", "-0.41 | -0.58 | 0.147 | 1.841", "0.00 | 0.00 | 0.000 | 0.915", "0.25 | 0.35 | 0.052 | 0.512", "0.50 | 0.71 | 0.205 | 0.227", "0.75 | 1.06 | 0.456 | 0.056", "1.00 | 1.42 | 0.800 | 0.000", "1.82 | 2.58 | – | 0.601", "2.24 | 3.19 | – | 1.404", "2.69 | 3.82 | – | 2.607"]}, "host_crystal": {"primitive_cell_Å": ["2.1019 -2.1019 0.0000", "-2.1019 0.0000 -2.1019", "2.1019 2.1019 0.0000"], "supercell_matrix": [[1, 4, 5], [-1, -2, 3], [3, -2, -1]], "nearest_image_Å": 12.6, "means_over_directions_in_r²SCAN": {"optical_permittivity": 3.01, "static_permittivity": 9.8, "mean_longitudinal_optical_phonon_meV": 89}, "masses_of_one_band_and_valley_in_HSE06": {"electron": {"density_of_states": 0.36, "harmonic_mean": 0.36}, "hole": {"density_of_states": 2.3, "harmonic_mean": 0.86}}}, "run_times": ["HSE06 relaxation and search for lower electronic states in our DFT code, 3 runs (160 atoms): 19 to 36 s each on one H100.", "HSE06 in our DFT code: both charges' relaxations, the points of both curves, and the searches for lower electronic states (160 atoms): 186 s on one H100.", "HSE06 relaxation of the perfect supercell, and band edges in the primitive cell, in our DFT code (160 atoms): 14 s on one H200.", "HSE06 electron–phonon couplings with the band edges in our DFT code (160 atoms): 139 s on one H100.", "DD-r²SCAN in our DFT code: both charges' relaxations, the points of both curves, and the searches for lower electronic states (160 atoms): 223 s on one H100.", "DD-r²SCAN relaxation of the perfect supercell, and band edges in the primitive cell, in our DFT code (160 atoms): 20 s on one H200.", "HISS in our DFT code: both charges' relaxations, the points of both curves, and the searches for lower electronic states (160 atoms): 236 s on one H100.", "HISS relaxation of the perfect supercell, and band edges in the primitive cell, in our DFT code (160 atoms): 35 s on one H200.", "r²SCAN in our DFT code: both charges' relaxations, the points of both curves, and the searches for lower electronic states (160 atoms): 896 s on 32 vCPUs (Intel Xeon Platinum 8488C).", "r²SCAN relaxation of the perfect supercell, and band edges in the primitive cell, in our DFT code (160 atoms): 13 s on 32 vCPUs (AMD EPYC)."]}